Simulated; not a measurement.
{"material": "amorphous Al₈₂Y₁₈ oxide", "nominal_atomic_percent": {"Al": 32.8, "O": 60.0, "Y": 7.2}, "how_its_cells_were_made": "The learned potential PET-MAD-S 1.6 cooled 6 melts of about 100 atoms (starting temperature 3000 to 3600 K) at 66 to 79 K/ps, with its pressure corrected to DFT's, to 45% of their starting temperature, and then to 300 K in a few ps. VASP, in r²SCAN+rVV10 without spin, then relaxed each glass's atoms and volume at 0 K. Springs kept the hot anions from pairing. So fast a quench leaves more disorder than a real glass has, and the composition may really crystallise or unmix.", "cell": "Number 2 of 6. One cell's values scatter about the glass's.", "atoms_in_the_cell": {"Al": 33, "O": 60, "Y": 7}, "structure": {"method": "A learned potential's quench, last relaxed in r²SCAN+rVV10 by our DFT code.", "cubic_cell_side_angstrom": 10.296, "positions_angstrom": {"Al": [[3.29, 1.47, 6.86], [1.56, 2.5, 2.19], [1.87, 3.14, 9.46], [7.36, 2.06, 8.29], [7.63, 8.55, 5.37], [1.02, 2.81, 5.0], [6.46, 2.42, 2.99], [8.85, 3.63, 3.0], [0.4, 6.16, 0.34], [9.22, 3.63, 10.14], [10.17, 8.19, 5.92], [7.41, 9.61, 2.71], [0.54, 0.19, 4.0], [7.79, 7.78, 0.32], [6.98, 9.44, 8.29], [3.41, 4.78, 1.38], [6.42, 4.68, 0.8], [2.45, 7.71, 1.33], [8.51, 0.91, 4.94], [4.84, 7.4, 9.63], [5.44, 10.19, 5.58], [3.88, 3.31, 4.22], [7.0, 3.17, 5.9], [5.94, 1.4, 0.33], [2.47, 8.54, 7.49], [9.25, 5.57, 5.69], [5.45, 7.06, 2.37], [3.28, 5.77, 6.28], [10.19, 8.47, 9.14], [2.75, 8.4, 4.66], [8.45, 6.63, 2.84], [5.88, 5.44, 5.23], [0.7, 4.43, 7.46]], "O": [[2.93, 7.49, 6.16], [8.82, 2.1, 9.28], [8.44, 7.25, 6.26], [0.47, 10.15, 9.57], [8.93, 5.23, 3.83], [4.43, 0.7, 0.59], [6.37, 9.07, 6.65], [5.01, 5.26, 1.86], [6.59, 3.49, 7.67], [8.3, 9.2, 1.15], [3.14, 4.97, 4.73], [0.68, 8.33, 7.53], [9.49, 5.28, 7.54], [1.48, 2.01, 0.5], [7.14, 6.65, 1.55], [4.81, 1.95, 3.35], [2.9, 3.58, 2.6], [5.54, 3.71, 4.92], [0.81, 2.74, 8.01], [4.99, 5.66, 6.75], [5.85, 3.1, 10.3], [9.39, 2.89, 1.44], [7.51, 4.91, 5.87], [0.05, 1.39, 5.31], [0.35, 4.22, 5.71], [5.8, 8.87, 2.44], [4.03, 9.58, 4.75], [6.5, 8.12, 9.39], [0.33, 6.69, 5.18], [9.12, 7.1, 9.67], [6.92, 10.26, 4.49], [9.92, 6.45, 1.9], [8.69, 9.46, 8.48], [0.46, 3.35, 3.37], [4.22, 7.48, 0.97], [7.91, 4.74, 10.03], [7.97, 1.69, 6.61], [3.67, 8.39, 8.75], [8.15, 8.14, 3.69], [9.06, 9.64, 5.78], [1.77, 1.05, 3.14], [1.15, 9.13, 4.88], [7.16, 3.88, 2.29], [6.5, 0.71, 9.03], [3.16, 4.13, 10.13], [2.39, 4.99, 7.57], [2.02, 5.88, 1.42], [9.24, 0.33, 3.22], [3.25, 2.2, 8.49], [2.35, 0.03, 7.32], [5.83, 6.7, 4.09], [2.36, 9.46, 1.37], [7.87, 2.51, 4.24], [2.71, 2.44, 5.43], [4.99, 1.28, 6.48], [2.65, 7.53, 3.19], [1.24, 7.63, 10.13], [5.54, 5.76, 9.52], [6.95, 1.09, 1.82], [0.45, 4.51, 9.85]], "Y": [[1.23, 5.64, 3.54], [9.47, 0.74, 0.84], [4.58, 4.03, 8.51], [7.52, 5.82, 8.11], [2.7, 0.17, 9.78], [4.02, 10.25, 2.56], [10.13, 0.74, 7.59]]}}, "density": {"method": "The volume that VASP's r²SCAN+rVV10 gave after the learned potential's quench.", "known_error": "It was 4% from the measured density (root mean square) in 45 oxide glasses and dense films.", "g_per_cm3": 3.76}, "thermal_conductivity": {"method": "Calculated by the harmonic theory of Allen and Feldman, in r²SCAN+rVV10 without spin, by our plane-wave PAW DFT code. That relaxed the cell's atoms again at its volume, to 0.003 eV/Å, and found its force constants by perturbation theory, at 500 eV and Γ. They were interpolated to 4×4×4 wavevectors, with the long-ranged forces of the Born charges. A mode's diffusivity sums its couplings to the others by the heat flux, and we gave that sum's delta function a Gaussian's standard deviation of 1.4 meV, which is four spacings of the lower half of the modes. The modes have Bose–Einstein statistics, and the structure is frozen at every temperature. Anharmonicity, the long free paths of sound waves, any electrons' heat and a film's interfaces are left out.", "known_error": "It usually reads low, and it failed its check on films. For about 55 bulk oxide glasses at room temperature, it gave a median 0.8 of the measured value, and 0.65 to 1.1 for eight in ten. About a quarter of those were measured as diffusivities, which we multiplied by our own heat capacities. For 19 oxide and nitride films the median was 0.8 too, but that range was 0.5 to 1.6, and it predicted the changes between one laboratory's films no better than assuming none. In–Zn and In–Ga–Zn oxides read 0.45 to 0.75, and no oxide of Hf or Zr could be checked. Other temperatures are nearly unchecked, and the cold values can be much lower still, as Si₃N₄'s was at 100 K.", "at_300_k_w_per_m_k": 1.34, "along_x_y_and_z_at_300_k_w_per_m_k": [1.33, 1.29, 1.4], "by_temperature_w_per_m_k": {"100 K": 0.515, "150 K": 0.814, "200 K": 1.04, "250 K": 1.21, "300 K": 1.34, "400 K": 1.5, "500 K": 1.59, "600 K": 1.65}}, "dielectric_response": {"method": "Perturbation theory in r²SCAN+rVV10 by our DFT code, on a shifted 2×2×2 mesh, with the ions' part from the harmonic modes at Γ. One soft mode can dominate that part in a cell.", "known_error": "These weren't themselves checked against measurements. In 356 oxide cells both constants were a median 2% above those of a method in VASP, whose static constant erred by about 25% against measured oxides. That one was 1.6 to 1.8 times too high for five of nine films with much La or Zr, and only 0.4 to 0.6 of the four highest measured constants, those of Nb₂O₅, SrTa₂O₆, LaLuO₃ and a bismuth borate.", "electronic_dielectric_constant": 3.12, "static_dielectric_constant": 11.1, "mean_born_charges_e": {"Al": 2.8, "O": -1.97, "Y": 3.68}}, "run_times": ["r²SCAN+rVV10 relaxation, perturbation theory with a field and Allen–Feldman sums in our DFT code (100 atoms): 341 s on 16 vCPUs (AMD EPYC)."]}